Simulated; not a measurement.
{"property": "capture of carriers at a defect's level", "host": "β-Ga₂O₃", "formula": "Ga2O3", "space_group": "C2/m", "defect": "Al on a site of Ga next to Zn on a site of Ga", "symbol": "Al_Ga–Zn_Ga", "level": "(0/-1)", "lies_on": "site 1 of Ga's 2 kinds (4 O at a mean 1.84 Å in the crystal) and site 2 of Ga's 2 kinds (6 O at a mean 2.00 Å in the crystal)", "series": ["Capture at the levels of Al_Ga–Zn_Ga in β-Ga₂O₃", "Capture at the (0/-1) level of Al_Ga in β-Ga₂O₃, alone and with a neighbouring defect", "Capture at the (0/-1) level of Zn_Ga in β-Ga₂O₃, alone and with a neighbouring defect"], "method": "Every value is calculated by DFT, and not measured, in our plane-wave PAW DFT code. Each is under its method's name: the screened hybrid HSE06; DD-r²SCAN, which is r²SCAN with a share of 1/ε∞ = 0.265 of unscreened exact exchange; the middle-range hybrid HISS; or plain r²SCAN, whose gap is too narrow. The cell has 170 sites, on r²SCAN's lattice, with one mean-value k-point and smooth cutoffs centred on 510 eV (HSE06 and HISS) and 540 eV (DD-r²SCAN and r²SCAN). Each charge's start came from a search of many sites, shapes and spins in r²SCAN and HSE06, on an earlier build. HSE06 relaxed those starts. To find two states that a downhill path joins, one charge's structure is then given the other charge and relaxed. Each method relaxed both states at those spins, and followed each along the line through the minima, with closed shells kept unpolarised. Lower electronic states were searched for at both minima's structures, and not at the other points. The points take a looser SCF tolerance than the default, which moved a test's energy by under 0.2 meV. Where the carrier leaves its orbital on the defect, the difference of the two curves is extended as a straight line. Levels have Kumagai and Oba's correction (Phys. Rev. B 89, 195205), and count from that method's own band edges. The ions beyond the cell are added, as a second vibration that a point charge displaces, to the relaxation energies, Huang–Rhys factors, light, barriers and cross-sections. Cross-sections follow Alkauskas, Yan and Van de Walle (Phys. Rev. B 90, 075202), on each method's anharmonic curves. All take HSE06's electron–phonon coupling with the bands within 26 meV of the edge, uncorrected for the cell's charge, and a point charge's Sommerfeld factor at HSE06's harmonic mean mass. That analysis is by our own code. There is no spin–orbit coupling, dispersion term, vibrational entropy or narrowing of the gap by vibrations.", "lab_check": {"result": "This kind missed most of the marks that were set before it was compared with measurements. Only its levels passed. The figures are HSE06's, mostly for Si, Ge and GaN, and no gate oxide or silicon nitride was checked.", "levels": "Passed in HSE06 and DD-r²SCAN, and missed in the other two. 55 of 57 were found, and missed by 0.13 eV on average (10% of the gap), and by up to 0.67. DD-r²SCAN's missed by 0.13, HISS's by 0.18 and r²SCAN's by 0.28. Differences within a host missed by 0.14 eV, which is 90% of their mean size, though those over 0.2 eV had the right sign in 93% of pairs. The only three in oxides (Ga₂O₃ and ZnO) were all about 0.4 eV too shallow (34 to 71% of their depth). HSE06's gaps of GaN and AlN are 8% too narrow, and the other hybrids' 5 to 16% too wide. Oxides' gaps may be further off.", "relaxation_energies": "Missed. 20 were too large by 0.17 eV on average (53% of the measured mean), as an offset and not a factor, and the other hybrids' were larger still. In GaN about 0.07 eV of that comes from how the measured ones are defined. Changes within a host were good to 28%, and those over 0.1 eV had the right sign in 96% of pairs. Ten phonon energies were 37% too low, largely as they leave out the ions beyond the cell.", "light": "Missed. All 16 energies were too low, by 0.45 eV on average (17%; DD-r²SCAN's missed by 12% and HISS's by 11%) and by up to 1.3 in ZnO, though changes over 0.2 eV within a host all had the right sign. Ten widths in GaN were within 11% on average, but their order was unreliable.", "cross_sections": "Missed badly. 30 of 44 got a value. The 16 that release under three times their relaxation energy were off by a median factor of 10, and by up to 10⁵. The other 14 were off by a median factor of about 6,000, and by up to 10¹⁰ or more, nearly all too low, as were all 7 at attractive centres.", "barriers": "Missed. The cross-sections' own had a value for only 11, which missed by 0.02 eV on average, or as much as their size. Of the 16 classical barriers on the curves, 8 were under 0.1 eV, and the rest were 0.12 to 2.3 eV. So a high barrier or a small cross-section here doesn't show that the real capture is slow."}, "known_error": "A random sample, of 69 levels of 25 defects, was repeated in HSE06 in a cell about twice as large, at one k-point. In gaps over 2 eV the levels moved by 0.3% of the gap on average, the relaxation energies by 1.5% of their mean and the barriers by 5% of theirs. In narrower gaps those were 1.3%, 7% and 27%, the last mostly in a few cases. Cross-sections typically moved under twofold, but at worst by over 10⁵ (in Ge). By the later, fuller set of those repeats, about one in nine distances between the minima, and one in seven Huang–Rhys factors, moved by 10% or more. Searching 26 crossings in all coordinates changed their barriers by about 20% of their mean, and lowered 5 by over 0.1 eV. In a small cell, VASP's HSE06 repeated 172 sums of the two relaxation energies to 0.3% of their mean in the wider gaps, and to 0.5% in the narrower. In one more it ended in another electronic state, and was 55% higher. A barrier that rests on an extended curve is rough. Searching 61 defects again, with three times the random moves, found a lower state at 7 of their 183 stable charges (4%).", "definitions": "Q is the mass-weighted distance along the straight line from the higher charge's minimum (x = 0) to the lower's (x = 1). A charge's relaxation energy is its energy at the other's structure above its own minimum. Its phonon energy is from the cell's curvature along Q about that minimum, and its Huang–Rhys factor counts the phonons in its relaxation. A barrier on the curves is the least classical energy at which the two states meet, with the carrier at its band's edge. Tunnelling or a crossing off the line can make a real activation energy far lower, and a repulsive centre's field adds to it. Marcus's is (released − λ)²/4λ, for the mean relaxation energy λ, where the two are within twofold. A capture is inverted if it releases more than the final charge's relaxation energy. Light's energies are vertical ones, between the level and that band's edge. They're given where they lie in the gap and both charges keep the carrier on the defect, and don't show that it glows. A width is at half height, for a Gaussian. It takes one vibration along the line for all those in the cell, and so is narrower than they would give wherever soft and stiff ones both take part. A cross-section is for direct capture by many phonons alone, into one final structure, and is the coefficient over √(3kT/m), with the density-of-states mass. It leaves out capture through excited or hydrogen-like states, other vibrations, Auger capture and light, so a real one can be far larger. The carrier is taken to be in its band, though many oxides trap holes by themselves. A host's atom between the sites, with an empty site beside it, has sometimes just swung aside by about 1 Å, with its bonds whole. A small v is a vacancy.", "notes_with_values_in_HSE06_unless_they_name_another_method": ["In this host HSE06 traps a hole with no defect, about 0.24 eV from its band's edge. So a defect binds one only by as much as its level is deeper than that.", "Some of these results are doubtful; see the notes after them."], "band_gap_eV": {"HSE06": 4.21, "DD-r²SCAN": 5.54, "HISS": 5.39, "r²SCAN": 3.02}, "level_above_valence_band_eV": {"HSE06": 1.0, "DD-r²SCAN": 1.75, "HISS": 1.55, "r²SCAN": 0.42}, "distance_between_the_minima_u½Å": {"HSE06": 2.25, "DD-r²SCAN": 2.45, "HISS": 2.53, "r²SCAN": 1.01}, "longest_move_of_an_atom_Å": {"HSE06": 0.23, "DD-r²SCAN": 0.2, "HISS": 0.19, "r²SCAN": 0.07}, "part_of_each_relaxation_energy_from_ions_beyond_the_cell_eV": 0.3, "states": [{"charge": 0, "net_spin_μB": 1, "structure_in_HSE06": "One Zn lies on a 4-fold site of Ga, with 4 O at 1.89 to 2.04 Å. One Al lies on a 6-fold site of Ga, with 6 O at 1.87 to 1.99 Å. Those two atoms are 3.52 Å apart.", "relaxation_is_a_rough_one_from_an_extended_curve_in": "r²SCAN", "relaxation_energy_eV": {"HSE06": 0.85, "DD-r²SCAN": 1.17, "HISS": 1.26, "r²SCAN": 0.47}, "phonon_energy_meV": {"HSE06": 36, "DD-r²SCAN": 36, "HISS": 36, "r²SCAN": 39}, "Huang_Rhys_factor": {"HSE06": 19.0, "DD-r²SCAN": 28.0, "HISS": 31.0, "r²SCAN": 8.1}}, {"charge": -1, "net_spin_μB": 0, "structure_in_HSE06": "One Zn lies on a 4-fold site of Ga, with 4 O at 1.92 to 1.97 Å. One Al lies on a 6-fold site of Ga, with 6 O at 1.81 to 2.04 Å. Those two atoms are 3.30 Å apart.", "relaxation_energy_eV": {"HSE06": 1.32, "DD-r²SCAN": 1.43, "HISS": 1.5, "r²SCAN": 0.54}, "phonon_energy_meV": {"HSE06": 41, "DD-r²SCAN": 42, "HISS": 42, "r²SCAN": 45}, "Huang_Rhys_factor": {"HSE06": 28.0, "DD-r²SCAN": 31.0, "HISS": 32.0, "r²SCAN": 9.1}}], "electron_capture": {"reaction": "Al_Ga–Zn_Ga(0) + e⁻ → Al_Ga–Zn_Ga(-1)", "centre": "neutral", "energy_released_eV": {"HSE06": 3.21, "DD-r²SCAN": 3.79, "HISS": 3.84, "r²SCAN": 2.6}, "Marcus's_barrier_eV": {"HSE06": 1.03, "DD-r²SCAN": 1.19, "HISS": 1.09, "r²SCAN": 2.18}, "emitted_light_eV": {"HSE06": 1.89, "DD-r²SCAN": 2.35, "HISS": 2.34, "r²SCAN": 2.06}, "its_width_at_0_K_eV": {"HSE06": 0.63, "DD-r²SCAN": 0.62, "HISS": 0.63, "r²SCAN": 0.45}, "absorbed_light_that_frees_the_carrier_eV": {"HSE06": 4.06, "DD-r²SCAN": 4.95, "HISS": 5.1}, "doubts_on_the_cross_section": "The coupling along the line is very weak, as it is where symmetry forbids it, so other vibrations, or a band just past the edge, may carry the capture.", "direct_multiphonon_cross_section_at_300_K_cm²": {"HSE06": 3.3e-23, "DD-r²SCAN": "under 1e-24", "HISS": "under 1e-24", "r²SCAN": "under 1e-24"}, "in_HSE06": {"coupling_eV_per_u½Å": 0.0039, "coupling_taken_at": "Al_Ga–Zn_Ga(0)", "Sommerfeld_factor_at_300_K": 1.0, "coefficient_at_300_K_cm³_per_s": 7.4e-16, "cross_section_cm²": {"150 K": 2e-24, "450 K": 4.1e-22}, "its_activation_energy_near_300_K_eV": 0.15}}, "hole_capture": {"reaction": "Al_Ga–Zn_Ga(-1) + h⁺ → Al_Ga–Zn_Ga(0)", "centre": "attractive", "energy_released_eV": {"HSE06": 1.0, "DD-r²SCAN": 1.75, "HISS": 1.55, "r²SCAN": 0.42}, "barrier_rests_on_an_extended_curve_in": "HSE06, DD-r²SCAN, HISS and r²SCAN", "barrier_on_the_curves_eV": {"HSE06": 0.0, "DD-r²SCAN": 0.07, "HISS": 0.02, "r²SCAN": 0.0}, "Marcus's_barrier_eV": {"HSE06": 0.0, "DD-r²SCAN": 0.04, "HISS": 0.01, "r²SCAN": 0.0}, "emitted_light_eV": {"HSE06": 0.15, "DD-r²SCAN": 0.59, "HISS": 0.29}, "absorbed_light_that_frees_the_carrier_eV": {"HSE06": 2.32, "DD-r²SCAN": 3.19, "HISS": 3.05, "r²SCAN": 0.96}, "doubts_on_the_cross_section": "A value over 1.1e-14 cm² passes what s-wave scattering allows at 300 K, so it only shows that the capture is very fast.", "direct_multiphonon_cross_section_at_300_K_cm²": {"HSE06": 3.8e-13, "DD-r²SCAN": 7.2e-14, "HISS": 2.6e-13, "r²SCAN": 9.3e-14}, "its_range_among_the_hybrids_in_decades": 0.7, "in_HSE06": {"coupling_eV_per_u½Å": 0.023, "coupling_taken_at": "Al_Ga–Zn_Ga(0)", "Sommerfeld_factor_at_300_K": 28.0, "coefficient_at_300_K_cm³_per_s": 2.3e-06, "cross_section_cm²": {"150 K": 8.1e-13, "450 K": 2.3e-13}, "its_activation_energy_near_300_K_eV": -0.03}}, "agreement_between_methods": {"the_level_lies": {"in the gap's lower half": "HSE06, DD-r²SCAN, HISS and r²SCAN"}, "the_lower_barrier_on_the_curves_is": {"the hole's": "HSE06, DD-r²SCAN, HISS and r²SCAN"}, "the_electron's_capture_is": {"inverted": "HSE06, DD-r²SCAN, HISS and r²SCAN"}, "the_hole's_capture_is": {"inverted": "HSE06, DD-r²SCAN and HISS", "not inverted": "r²SCAN"}, "range_of_λ_among_the_hybrids_as_percent_of_its_mean": 23}, "atoms_in_HSE06": {"orbital_that_takes_the_carrier": "By Löwdin's projections at x = 0.5 and one k-point, which can make like atoms differ, it has 60% on O7 (mostly p) and 15% on O10 (mostly p), and 2% on the half of the atoms that is furthest from the defect.", "bonds_and_near_distances_that_change_most_Å_from_0_to_-1": ["O7–O10 2.46 → 2.82", "O7–Al1 1.964 → 1.815", "Ga1–O7 1.913 → 1.802", "O7–Zn1 2.035 → 1.930", "O3–Al1 1.885 → 1.959", "Ga2–O10 2.003 → 1.944", "O8–Al1 1.977 → 2.022"], "columns": "atom | place at x = 0, in Å from the defect's middle | move to x = 1, in Å | moments at x = 0 and 1, in μB | Bader charges likewise", "nearest_atoms": ["Zn1 | -1.53 0.79 -0.35 | 0.10 -0.08 0.02 | 0.01 0.00 | 1.35 1.34", "Al1 | 1.53 -0.79 0.35 | -0.10 -0.01 -0.05 | 0.01 0.00 | 2.59 2.59", "O1 | 1.73 0.64 -0.84 | 0.06 0.03 -0.02 | 0.02 0.00 | -1.44 -1.44", "O2 | 1.72 -2.23 -0.84 | 0.08 -0.03 -0.02 | 0.03 0.00 | -1.43 -1.44", "O3 | 3.33 -0.80 0.94 | -0.04 0.00 0.00 | 0.00 0.00 | -1.45 -1.43", "O4 | -1.94 0.72 -2.19 | -0.01 0.01 0.00 | 0.01 0.00 | -1.32 -1.33", "O5 | -0.42 2.31 -0.02 | 0.01 0.00 -0.01 | 0.00 0.00 | -1.33 -1.33", "O6 | -2.88 0.72 1.03 | 0.02 0.00 0.00 | 0.00 0.00 | -1.33 -1.33", "O7 | -0.41 -0.84 0.11 | 0.06 -0.01 -0.12 | 0.69 0.00 | -0.94 -1.45", "O8 | 1.30 0.66 1.67 | -0.02 0.02 0.00 | 0.00 0.00 | -1.42 -1.42", "O9 | 1.31 -2.26 1.67 | -0.02 -0.02 0.01 | 0.00 0.00 | -1.42 -1.42", "Ga1 | -1.51 -2.35 -0.33 | 0.09 0.08 0.01 | 0.01 0.00 | 1.97 1.97", "O10 | -1.02 -0.80 2.49 | -0.06 0.01 0.23 | 0.18 0.00 | -1.24 -1.34", "Ga2 | -3.01 -0.76 2.35 | 0.03 0.00 0.01 | 0.00 0.00 | 2.05 2.05"]}, "curves_in_HSE06": {"columns": "x | Q in u½Å | the cell's energy in eV above its own minimum, of Al_Ga–Zn_Ga(0) | of Al_Ga–Zn_Ga(-1). Brackets mark a point that the curve leaves out, as one charge's electrons are changing their state there or before it, and a dash one that wasn't obtained.", "points": ["-1.68 | -3.78 | 2.629 | (7.049)", "-1.27 | -2.85 | 1.421 | 5.247", "-0.85 | -1.92 | 0.616 | 3.523", "-0.44 | -0.98 | 0.155 | 2.109", "0.00 | 0.00 | 0.000 | 1.021", "0.25 | 0.56 | 0.047 | 0.575", "0.50 | 1.13 | 0.179 | 0.257", "0.75 | 1.69 | 0.370 | 0.065", "1.00 | 2.25 | (0.558) | 0.000", "1.37 | 3.08 | (0.835) | 0.143", "1.75 | 3.94 | – | 0.607", "2.13 | 4.80 | – | 1.410", "2.53 | 5.68 | – | 2.613"]}, "host_crystal": {"primitive_cell_Å": ["0.0000 3.0398 0.0000", "-1.3888 0.0000 5.6410", "6.1283 -1.5199 0.0022"], "supercell_matrix": [[-2, -2, -1], [-4, 1, 0], [1, -1, -2]], "nearest_image_Å": 12.6, "means_over_directions_in_r²SCAN": {"optical_permittivity": 3.78, "static_permittivity": 11.0, "mean_longitudinal_optical_phonon_meV": 80}, "masses_of_one_band_and_valley_in_HSE06": {"electron": {"density_of_states": 0.27, "harmonic_mean": 0.27}, "hole": {"density_of_states": 3.7, "harmonic_mean": 3.6}}}, "notes_on_the_results": {"notes_with_values_in_HSE06_unless_they_name_another_method": ["This Al_Ga–Zn_Ga(-1) lies 0.04 eV above the lowest that was found at that charge, which lies on site 2 of Ga's 2 kinds (6 O at a mean 2.00 Å in the crystal) and site 2 of Ga's 2 kinds (6 O at a mean 2.00 Å in the crystal). The level between the two charges' lowest states, which needs a change of site, is at 0.96 eV from the valence band's edge.", "In HSE06 and DD-r²SCAN the carrier changes its orbital on the defect between the minima. The curves keep to one orbital, so barriers beyond that change are less sure."]}, "run_times": ["HSE06 relaxation and search for lower electronic states in our DFT code, 3 runs (170 atoms): 23 to 30 s each on one H100.", "HSE06 in our DFT code: both charges' relaxations, the points of both curves, and the searches for lower electronic states (170 atoms): 252 s on one H100.", "HSE06 relaxation of the perfect supercell, and band edges in the primitive cell, in our DFT code (170 atoms): 19 s on one H200.", "HSE06 electron–phonon couplings with the band edges in our DFT code (170 atoms): 166 s on one H100.", "DD-r²SCAN in our DFT code: both charges' relaxations, the points of both curves, and the searches for lower electronic states (170 atoms): 270 s on one H100.", "DD-r²SCAN relaxation of the perfect supercell, and band edges in the primitive cell, in our DFT code (170 atoms): 17 s on one H200.", "HISS in our DFT code: both charges' relaxations, the points of both curves, and the searches for lower electronic states (170 atoms): 333 s on one H100.", "HISS relaxation of the perfect supercell, and band edges in the primitive cell, in our DFT code (170 atoms): 51 s on one H200.", "r²SCAN in our DFT code: both charges' relaxations, the points of both curves, and the searches for lower electronic states (170 atoms): 870 s on 32 vCPUs (Intel Xeon 6975P-C).", "r²SCAN relaxation of the perfect supercell, and band edges in the primitive cell, in our DFT code (170 atoms): 20 s on 32 vCPUs (AMD EPYC)."]}